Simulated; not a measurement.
{"material": "amorphous SiO₂/largely crystalline HfO₂ with an oxide layer of 50% Dy and 50% Nb", "family": "dipole layers between amorphous silica and largely crystalline hafnia", "design": {"dopant": "Dy", "codopant": "Nb", "share": 50}, "added_cations_1e14_per_cm2": {"Dy": 3.63, "Nb": 3.63}, "method": "Learned potentials made this structure. NEP89 quenched the two films, and PET-MAD relaxed them, and then, with every mass set to 25 u, melted the middle of the stack at 5000 K, held it at 3200 K for 4.5 ps, cooled it to 1400 K in 9 ps and then to 100 K, and relaxed it. r²SCAN in our DFT code at 500 eV (PAW, Γ point, dipole correction) then relaxed it for up to 12 steps, towards 0.12 eV/Å. Atoms tagged 0 stayed where the potentials put them, and those tagged 2 moved as one body. The undoped stacks' and crystalline oxides' values were calculated beforehand in our DFT code, with the same PAW files. A threshold shift is the vacuum step of a blank, which is the same stack with a layer of HfO₂, less this stack's. The learned potential is poor for open 4f shells, so it melted Y in place of Dy, and only the DFT relaxation tells the two apart. There Dy is trivalent, with its 4f electrons held in the core, so their levels are left out of the gap.", "check_against_measurements": "This method missed its check: for six elements, differences between mean shifts were 0.32 V off, where 0.25 was allowed and predicting no change gives 0.44. That supports a large change's direction, and not its size. The other quantities are unchecked. Measured with Dy alone, in other stacks: about −0.25 V from a 1 nm cap, of which an unknown share reached the interface (Van Elshocht et al., Journal of Vacuum Science and Technology B 27, 209, 2009). No measured shift was compared for Nb.", "limits": "There is no silicon channel, gate metal or fixed charge, and the layer was put at the interface by hand. The potentials have no explicit long-range electrostatics. PET-MAD's energies favour large dipoles more than r²SCAN's do, so it probably exaggerates differences between layers. The slab's free faces can set its gap. The melt's height is fixed by an assumed volume for each oxide, which the added thickness mostly repeats.", "note": "This is one small glass. Its step scatters from glass to glass by 0.6 to 1.2 V, depending on the layer, so only the mean of many is a prediction. A state's shares are as our DFT code divides it among the atoms, and another division would give other shares.", "caution": "Some of these results are doubtful; see the notes after them.", "zero_of_the_shifts": "The blank only adds HfO₂ to HfO₂, which should shift nothing, yet its vacuum step lies 0.26 ± 0.05 V from that of the stack with no layer, for an unknown cause. So the zero of these shifts is unsure by about that much, and those from the blank were mostly more negative than the measured ones.", "threshold_shift_of_all_cells_V": {"mean": -0.308, "standard_error": 0.074, "cells": 126, "mean_from_the_stack_with_no_layer": -0.041}, "r2SCAN": {"vacuum_step_hafnia_less_silica_eV": 0.478, "slab_gap_eV": 2.378, "highest_filled_state_shares": {"Si": 0.0, "O": 0.96, "Hf": 0.04, "Dy": 0.0, "Nb": 0.0}, "lowest_empty_state_shares": {"Si": 0.0, "O": 0.33, "Hf": 0.05, "Dy": 0.01, "Nb": 0.61}, "threshold_shift_V": -1.44, "largest_force_left_eV_per_angstrom": 0.214, "dopants": {"Dy": {"effective_coordination_number": 4.63, "oxygen_bond_angstrom": 2.215, "share_of_its_oxygens_on_Si": 0.42, "share_of_its_oxygens_on_Hf": 0.58}, "Nb": {"effective_coordination_number": 4.58, "oxygen_bond_angstrom": 1.928, "share_of_its_oxygens_on_Si": 0.28, "share_of_its_oxygens_on_Hf": 0.56}}, "Si_O_Si_bridges": 43, "oxygens_on_one_Si": 10, "O_O_bonds": 0}, "structure_from_the_learned_potentials": {"cell_angstrom": [10.5, 10.5, 29.0], "elements": "Si O Si O O Si Si O Si O O O O Si O Si O O O O Si O Si O O Si Si Si O O O O Si O O Si O O O Si O O O Si O Si O O O O O O O Si Si O O O O O O O Si Si Si O Si O O Si O O Hf Hf Hf Hf Hf O O O Hf Hf O Hf Hf O O O O O O Hf O O O O O O Hf Hf O Hf O O O O O O Hf O O O Hf O Hf O Hf Hf O O O O O Hf O Hf O O O O O Hf Hf O Hf Hf O O O O O O O O O Dy O O O Nb O O O Nb Dy O Dy Nb O Dy O O O O O O Nb O", "tags": "111100101001000000000101111000010101001010100010101100110001111111110011222122222111221121121212111112121112121222121121221212121221122121112122111111111111111111111111", "positions_angstrom": [[6.809, 4.722, 8.848], [2.887, 3.286, 11.011], [10.051, 9.177, 11.78], [10.101, 7.195, 14.624], [0.617, 8.298, 5.516], [5.634, 7.336, 8.197], [4.49, 4.004, 10.909], [6.863, 6.361, 8.646], [1.186, 0.227, 13.79], [8.092, 10.269, 7.592], [0.619, 5.64, 5.652], [4.828, 7.866, 9.484], [3.835, 1.949, 5.026], [0.667, 4.243, 6.482], [4.625, 6.351, 7.371], [8.202, 0.136, 5.998], [4.425, 3.103, 7.267], [7.179, 9.641, 5.186], [0.771, 4.534, 8.08], [8.822, 2.155, 8.227], [4.677, 1.736, 8.106], [5.293, 4.369, 9.51], [8.435, 2.931, 6.86], [2.436, 8.953, 9.398], [0.59, 3.94, 17.964], [4.132, 6.828, 12.616], [2.863, 1.58, 10.57], [1.352, 7.004, 6.112], [7.817, 1.752, 5.875], [5.42, 7.312, 5.024], [9.778, 3.491, 6.16], [0.004, 9.433, 10.229], [3.579, 0.453, 5.669], [8.289, 2.354, 11.934], [2.006, 3.444, 6.049], [3.287, 7.718, 9.966], [9.753, 10.49, 5.518], [1.272, 7.04, 7.746], [3.379, 7.888, 11.588], [5.799, 8.831, 5.591], [0.761, 9.462, 12.814], [2.869, 7.014, 5.564], [3.28, 0.635, 11.748], [7.788, 0.97, 8.641], [6.238, 1.427, 8.43], [0.658, 9.84, 6.014], [7.793, 4.248, 10.052], [2.009, 0.063, 5.459], [0.191, 6.123, 10.078], [0.725, 9.852, 7.623], [7.94, 0.489, 10.134], [8.893, 10.177, 12.285], [3.978, 0.544, 7.247], [3.627, 3.347, 5.872], [10.346, 6.126, 11.654], [1.61, 0.974, 9.686], [5.976, 8.555, 7.184], [4.214, 4.76, 5.273], [7.401, 4.099, 7.383], [1.064, 5.89, 12.706], [9.528, 4.736, 11.926], [4.078, 1.802, 9.555], [8.118, 3.936, 11.618], [1.24, 5.903, 8.882], [7.819, 0.78, 11.723], [4.311, 5.387, 11.837], [1.167, 9.955, 9.202], [6.264, 2.931, 15.165], [4.566, 9.791, 5.108], [4.319, 6.324, 5.768], [1.086, 1.686, 13.125], [2.689, 6.223, 9.609], [6.866, 4.352, 22.444], [9.454, 2.599, 23.542], [4.203, 9.601, 23.535], [0.798, 6.128, 19.552], [9.456, 9.599, 23.54], [8.307, 0.852, 23.968], [5.457, 6.1, 21.959], [2.735, 6.101, 22.155], [1.62, 4.352, 22.446], [4.281, 6.718, 18.016], [6.112, 5.912, 18.22], [9.6, 4.486, 16.642], [9.453, 6.098, 23.542], [5.497, 4.355, 23.919], [5.079, 10.033, 15.09], [9.35, 6.18, 19.413], [0.247, 7.854, 23.908], [9.762, 2.644, 15.825], [1.458, 0.757, 20.255], [1.62, 7.852, 22.438], [1.336, 4.797, 15.356], [8.305, 4.352, 23.97], [0.32, 0.264, 15.178], [0.246, 4.347, 23.916], [8.054, 5.533, 15.756], [9.839, 1.614, 18.447], [3.296, 9.428, 16.008], [0.891, 2.57, 19.617], [4.088, 0.401, 19.915], [6.869, 7.847, 22.44], [1.509, 7.902, 20.194], [2.733, 2.604, 22.158], [5.735, 2.803, 18.023], [6.414, 0.44, 12.362], [10.326, 6.426, 17.112], [0.208, 2.594, 21.96], [4.201, 1.519, 18.106], [7.987, 6.098, 22.148], [4.269, 4.926, 16.844], [5.454, 2.61, 21.959], [6.87, 0.852, 22.44], [2.732, 9.602, 22.147], [5.741, 9.645, 19.855], [5.496, 0.853, 23.907], [2.524, 3.974, 17.095], [2.528, 9.628, 19.69], [8.307, 7.845, 23.968], [7.1, 4.354, 20.354], [7.982, 2.604, 22.154], [3.056, 7.856, 23.965], [2.751, 2.802, 18.862], [4.203, 2.603, 23.545], [4.133, 8.267, 19.355], [1.617, 0.852, 22.441], [7.664, 8.113, 17.625], [3.056, 0.85, 23.966], [6.813, 7.95, 20.319], [0.205, 9.603, 21.955], [5.497, 7.852, 23.911], [6.511, 9.428, 16.352], [6.303, 4.408, 16.659], [3.056, 4.355, 23.976], [4.205, 6.102, 23.544], [7.467, 6.171, 19.712], [5.456, 9.598, 21.952], [6.928, 0.682, 20.283], [2.44, 5.913, 18.282], [4.732, 8.051, 16.613], [0.212, 6.097, 21.961], [3.267, 2.242, 16.484], [0.247, 0.847, 23.914], [7.979, 9.599, 22.158], [8.074, 3.957, 17.749], [4.65, 9.946, 12.871], [7.168, 4.699, 12.698], [2.723, 10.248, 17.73], [7.93, 0.474, 16.414], [1.358, 6.633, 14.733], [2.68, 10.214, 14.258], [5.492, 7.631, 12.981], [10.044, 9.348, 17.111], [5.493, 3.778, 13.735], [1.76, 3.648, 13.141], [5.39, 3.066, 11.855], [7.368, 6.624, 13.904], [9.187, 7.86, 16.546], [3.146, 6.72, 13.888], [7.503, 2.516, 19.352], [5.698, 5.4, 14.699], [3.681, 3.548, 13.957], [2.005, 7.892, 15.934], [5.622, 10.399, 17.902], [7.815, 8.405, 15.121], [1.259, 4.392, 20.391], [9.685, 0.919, 16.606], [9.573, 7.566, 11.917]]}, "structure_after_r2SCAN": {"cell_angstrom": [10.5, 10.5, 29.0], "elements": "Si O Si O O Si Si O Si O O O O Si O Si O O O O Si O Si O O Si Si Si O O O O Si O O Si O O O Si O O O Si O Si O O O O O O O Si Si O O O O O O O Si Si Si O Si O O Si O O Hf Hf Hf Hf Hf O O O Hf Hf O Hf Hf O O O O O O Hf O O O O O O Hf Hf O Hf O O O O O O Hf O O O Hf O Hf O Hf Hf O O O O O Hf O Hf O O O O O Hf Hf O Hf Hf O O O O O O O O O Dy O O O Nb O O O Nb Dy O Dy Nb O Dy O O O O O O Nb O", "tags": "111100101001000000000101111000010101001010100010101100110001111111110011222122222111221121121212111112121112121222121121221212121221122121112122111111111111111111111111", "positions_angstrom": [[6.817, 4.716, 8.839], [2.924, 3.214, 11.027], [10.108, 9.14, 11.732], [10.595, 7.651, 14.553], [0.617, 8.298, 5.516], [5.634, 7.336, 8.197], [4.524, 3.91, 10.875], [6.863, 6.361, 8.646], [1.371, 0.141, 13.675], [8.092, 10.269, 7.592], [0.619, 5.64, 5.652], [4.834, 7.868, 9.486], [3.835, 1.949, 5.026], [0.667, 4.243, 6.482], [4.625, 6.351, 7.371], [8.202, 0.136, 5.998], [4.425, 3.103, 7.267], [7.179, 9.641, 5.186], [0.771, 4.534, 8.08], [8.822, 2.155, 8.227], [4.677, 1.736, 8.106], [5.317, 4.333, 9.48], [8.435, 2.931, 6.86], [2.434, 8.903, 9.404], [0.703, 3.83, 17.861], [4.14, 6.696, 12.606], [2.876, 1.516, 10.588], [1.352, 7.004, 6.112], [7.817, 1.752, 5.875], [5.42, 7.312, 5.024], [9.778, 3.491, 6.16], [-0.04, 9.338, 10.143], [3.579, 0.453, 5.669], [8.372, 2.337, 11.882], [2.006, 3.444, 6.049], [3.293, 7.674, 9.971], [9.753, 10.49, 5.518], [1.272, 7.04, 7.746], [3.376, 7.77, 11.594], [5.799, 8.831, 5.591], [0.912, 9.498, 12.59], [2.869, 7.014, 5.564], [3.406, 0.504, 11.658], [7.788, 0.97, 8.641], [6.238, 1.427, 8.43], [0.658, 9.84, 6.014], [7.846, 4.226, 9.986], [2.009, 0.063, 5.459], [0.268, 6.135, 10.11], [0.725, 9.852, 7.623], [7.961, 0.466, 10.117], [8.978, 10.16, 12.25], [3.978, 0.544, 7.247], [3.627, 3.347, 5.872], [10.418, 6.101, 11.691], [1.601, 0.912, 9.728], [5.976, 8.555, 7.184], [4.214, 4.76, 5.273], [7.401, 4.099, 7.383], [1.076, 5.818, 12.773], [9.55, 4.735, 11.879], [4.045, 1.812, 9.526], [8.183, 3.909, 11.542], [1.262, 5.897, 8.88], [7.9, 0.758, 11.71], [4.341, 5.285, 11.789], [1.164, 9.906, 9.206], [6.432, 2.722, 15.04], [4.566, 9.791, 5.108], [4.319, 6.324, 5.768], [1.344, 1.636, 13.082], [2.738, 6.177, 9.556], [7.098, 4.151, 22.197], [9.686, 2.398, 23.296], [4.436, 9.4, 23.289], [0.985, 5.923, 19.388], [9.688, 9.398, 23.293], [8.539, 0.651, 23.721], [5.689, 5.899, 21.713], [2.968, 5.9, 21.908], [1.852, 4.151, 22.2], [4.388, 6.595, 17.697], [6.22, 5.783, 18.0], [9.826, 4.366, 16.467], [9.685, 5.897, 23.295], [5.73, 4.154, 23.672], [5.291, 9.966, 14.892], [9.565, 6.116, 18.851], [0.479, 7.653, 23.662], [9.925, 2.517, 15.692], [1.649, 0.563, 20.035], [1.852, 7.651, 22.192], [1.465, 4.537, 15.267], [8.538, 4.151, 23.724], [0.464, 0.141, 15.03], [0.479, 4.146, 23.67], [8.491, 5.644, 15.524], [9.961, 1.491, 18.315], [3.585, 9.345, 15.904], [1.021, 2.372, 19.491], [4.288, 0.184, 19.761], [7.101, 7.646, 22.194], [1.721, 7.702, 19.984], [2.965, 2.403, 21.912], [5.906, 2.644, 17.91], [6.505, 0.418, 12.358], [10.781, 6.306, 16.598], [0.441, 2.393, 21.714], [4.347, 1.358, 18.011], [8.22, 5.897, 21.902], [4.378, 4.717, 16.698], [5.686, 2.409, 21.712], [7.102, 0.651, 22.194], [2.965, 9.402, 21.9], [5.956, 9.44, 19.619], [5.728, 0.652, 23.661], [2.655, 3.77, 16.964], [2.715, 9.43, 19.508], [8.539, 7.644, 23.721], [7.43, 4.202, 20.099], [8.214, 2.402, 21.907], [3.289, 7.654, 23.719], [2.872, 2.616, 18.705], [4.436, 2.402, 23.298], [4.331, 8.084, 19.082], [1.85, 0.65, 22.194], [7.793, 7.995, 17.397], [3.288, 0.649, 23.72], [7.047, 7.749, 20.069], [0.438, 9.402, 21.708], [5.729, 7.651, 23.665], [6.729, 9.328, 16.148], [6.384, 4.168, 16.581], [3.288, 4.154, 23.729], [4.437, 5.901, 23.298], [7.687, 6.01, 19.376], [5.688, 9.396, 21.705], [7.134, 0.481, 20.021], [2.61, 5.7, 18.176], [5.071, 7.938, 16.36], [0.444, 5.896, 21.715], [3.453, 2.044, 16.354], [0.479, 0.646, 23.668], [8.212, 9.398, 21.912], [8.201, 3.872, 17.506], [4.772, 9.807, 12.765], [7.179, 4.651, 12.575], [2.894, 10.132, 17.587], [8.089, 0.414, 16.295], [1.501, 6.577, 14.92], [2.815, 9.994, 14.162], [5.518, 7.496, 12.92], [10.175, 9.196, 16.972], [5.653, 3.618, 13.65], [1.905, 3.658, 13.174], [5.466, 2.959, 11.757], [7.399, 6.538, 13.803], [9.357, 7.698, 16.342], [3.232, 6.477, 13.898], [7.758, 2.332, 19.137], [5.923, 5.219, 14.703], [3.864, 3.448, 13.924], [2.51, 7.646, 16.109], [5.732, 10.251, 17.672], [8.061, 8.329, 14.912], [1.451, 4.19, 20.195], [9.852, 0.79, 16.464], [9.628, 7.536, 11.946]]}, "notes_on_the_results": {"known_limit": "Where our DFT code holds a lanthanide's 4f shell in the core, it uses pslibrary's PAW files with an added f projector. That projector was set by agreement with VASP, so a repeat in VASP isn't wholly independent. "}, "run_times": ["melt and quench of 2 cells with the learned potential PET-MAD, 64 runs (168 atoms): 1,987 to 5,715 s each on 4 vCPUs (AMD EPYC, Intel Xeon).", "r²SCAN relaxation in our DFT code, 127 runs (168 atoms): 121 to 622 s each on 16 vCPUs (AMD EPYC, Intel Xeon).", "HSE06 single point in our DFT code, 4 runs (168 atoms): 424 to 1,151 s each on 16 vCPUs (AMD EPYC, Intel Xeon)."]}